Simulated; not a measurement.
{"formula": "Pd3S4", "space_group": "Fd-3m", "property": "orbital make-up of the electronic states", "method": {"name": "r²SCAN, with Löwdin's projections of the states", "program": "our DFT code", "known_error": "In our tests on 61 crystals, our DFT code and VASP agreed within 0.05 eV on a centre and 1 point on a share nine times in ten, but another choice of orbitals often changes a share by 10 to 60% of itself, and typically moves a centre by 0.1 eV, or by 0.3 for an early metal's d and 0.7 for a metal's p."}, "notes": ["Our DFT code projects the states on free atoms' orbitals, made orthogonal by Löwdin's method, and our own script averages over energy, so counts and shares are approximate.", "A shell's centre is the mean energy of the middle 80% of its filled states, over all its element's atoms, and its marks are the means around their 10% and 90% points. Its count includes its share of the bonds, so a formally empty shell has one too.", "Energies are from the Fermi level, and states are counted down to −12 eV, or −17 for S 3p. A shell may have gaps between its marks, so its centre is a mean and needn't be a level. Weight in a distant band can pull a mark far out, and the centre too.", "Densities of states are of both spins, and are converged to about 5%, except beside narrow peaks and in dips. Those at the Fermi level are averaged over about 0.1 eV, so beside a steep edge they take in its tail.", "The rest of the states lies in shells that aren't named, such as most elements' outer s, or in no orbital, as between the atoms. Most metals' empty p shells aren't projected on, so their neighbours' counts and shares take in part of that weight."], "values": {"filled_shells": {"Pd 4d": {"electrons_per_atom": 8.7, "centre_eV": -3.92, "lower_mark_eV": -6.2, "upper_mark_eV": -1.6}, "S 3p": {"electrons_per_atom": 4.4, "centre_eV": -4.3, "lower_mark_eV": -6.6, "upper_mark_eV": -1.1}}, "states_at_the_fermi_level_per_eV_per_atom": 0.28, "mean_states_per_eV_per_atom_in_ranges_from_the_fermi_level": {"−1.5 to 0 eV": 0.48, "−0.3 to 0 eV": 0.27, "0 to 0.3 eV": 0.4, "0 to 1.5 eV": 0.73}, "shares_at_the_fermi_level_percent": {"S 3p": 53, "Pd 4d": 38, "the rest": 9}, "states_at_the_fermi_level_per_eV_per_atom_of_its_element": {"Pd 4d": 0.25, "S 3p": 0.26}}, "structure": {"origin_choice": 2, "cell": {"a": 10.041}, "sites": [["Pd", "8a", 0.125, 0.125, 0.125], ["Pd", "16d", 0.5, 0.5, 0.5], ["S", "32e", 0.2601, 0.2601, 0.2601]], "relaxed_in": "r²SCAN", "starting_structure": "a calculated one from the Alexandria database"}, "ground_state": {"method": "r²SCAN", "program": "our DFT code", "energy_above_hull_meV_per_atom": 89, "magnetic_order": "none"}, "notes_on_the_results": {"notes": ["Within 1.5 eV of the Fermi level the density of states, per eV and atom and averaged over about 0.1 eV, is highest (0.97) at +0.60 eV. Within 1.5 eV of the Fermi level it is lowest (0.27) at −0.05 eV."]}, "run_times": {"this_property": ["Our DFT code, r²SCAN single point with density of states (14 atoms, 6×6×6 k-mesh, 12×12×12 k-mesh for the density of states): 11 s on 16 vCPUs (AMD EPYC)."]}}